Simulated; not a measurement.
{"formula": "Sc3RhGaAl2Si2", "space_group": "Amm2", "property": "Bader charges", "method": {"name": "r²SCAN, with Bader's analysis of the density", "program": "our DFT code", "known_error": "In our tests on over 100 crystals, our DFT code's and VASP's mean charges of an element differed by 0.01 e in the median, and by about 0.3 e at most, in perchlorates, where our DFT code's match a calculation with all the electrons."}, "notes": ["A Bader charge is not an oxidation state: in a salt it's usually smaller, and in an alloy it also counts how the atoms share the space.", "Our own script averages the atoms' charges, and gives any maximum of the density on a bond between two like atoms of a non-metal or metalloid to those atoms.", "Electrons between the atoms, as in an electride, count as an atom's unless the density has a maximum there."], "structure": {"cell": {"a": 4.052, "b": 11.366, "c": 6.596}, "sites": [["Sc", "2a", 0, 0, 0], ["Sc", "4d", 0, 0.2088, 0.3715], ["Rh", "2a", 0, 0, 0.5852], ["Ga", "2b", 0.5, 0, 0.3356], ["Al", "4e", 0.5, 0.1191, 0.7013], ["Si", "4e", 0.5, 0.1677, 0.0803]], "relaxed_in": "r²SCAN", "starting_structure": "a calculated one from the Open Quantum Materials Database"}, "values": {"mean_charges_e": {"Sc": 1.52, "Rh": -3.0, "Ga": -0.23, "Al": 1.53, "Si": -2.19}, "mean_basin_volumes_Å3": {"Sc": 11.3, "Rh": 28.9, "Ga": 17.1, "Al": 8.7, "Si": 27.2}}, "ground_state": {"method": "r²SCAN", "program": "our DFT code", "energy_above_hull_meV_per_atom": 0, "magnetic_order": "none"}, "run_times": {"this_property": ["Our DFT code, r²SCAN single point with Bader charges (9 atoms, 576 k-points): 40 s on 4 vCPUs (AMD EPYC)."]}}